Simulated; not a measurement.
{"material": "Al(111) on Li-ended LiAlO₂(101) (γ-LiAlO₂ structure)", "family": "metal films on oxides and halides", "design": {"metal": "Al(111)", "substrate": "LiAlO2(101):Li"}, "interface": "Al(111) on Li-ended LiAlO₂(101) (γ-LiAlO₂ structure)", "metal_structure": "fcc", "model": "A clean film on a clean face, at 0 K. It is strained to a common cell with at least six of its atoms to a layer, and never to a smaller one or a multiple of that, even where the two lattices match, so it usually meets the face at many different sites. The work of adhesion is the work to part them, or twice the metal's surface energy if that is less. The contact angle follows from it by the Young–Dupré equation.", "method": "r²SCAN+rVV10 with PAW at 450 eV, in the DFT code. The learned potential PET-MAD searched for the face's reconstruction and the film's placing, and DFT relaxed the lowest that it found, with the ceramic's lower half held and the film's outer layers rigid. There is no dipole correction. Each material's crystal and surface energy, and an insulator's band edges, were calculated once beforehand, and aren't among this design's timed runs.", "check_against_measurements": {"summary": "The work of adhesion was compared with published wetting, mostly read at second hand (Harding 1970, Ogino 1973, Li 1992, Gladkikh 2015, and others). Nearly all is of liquid drops, whose works were divided by 0.78, the median ratio of the liquids' measured tensions to the calculated surface energies. On 46 pairs, changes were 0.73 J/m² off, against 0.84 for predicting none, but changes of substrate alone were no better than predicting none, and Fe, Co and Ni on silica came out about 1 J/m² too low. So the least change is supported only for a change of metal. A single contact angle, fitted to all pairs, does better, at 0.60. Pairs that reacted in the laboratory were left out, though some are allowed here, such as Ti on MgO. The angle was not scored, and the height and the barrier are unchecked. Three pairs that were found later, on Y₂O₃ and BaTiO₃, were missed by 0.4 to 0.6 J/m², and leave those figures nearly as they are. Only 16 of the listed crystals were compared, so the rest are unchecked, as are films of Sb, Bi and compounds.", "properties": {"work of adhesion": {"bar": "missed, with an error in a change of 0.73 J/m² where at most 0.45 was allowed, and 73% of signs right where 80% were needed", "least_change_taken_as_resolved": "0.8 J/m²"}}, "failed": {"a work of adhesion's change between two substrates": "an error in a change of 0.68 J/m², against a bar of 0.45 and 0.60 for predicting no change"}}, "warnings": ["This face's ending names its highest atoms, or an ionic crystal's highest cation, which needn't make up its whole outer plane."], "work_of_adhesion_J_per_m2": 0.82, "work_to_part_J_per_m2": 0.82, "work_to_part_before_sides_relax_J_per_m2": 1.59, "work_to_part_by_PET_MAD_J_per_m2": 0.67, "given_back_as_sides_relax_J_per_m2": {"film": 0.24, "ceramic": 0.53}, "contact_angle_degrees": 102, "metal_surface_energy_J_per_m2": 1.03, "ceramic_surface_energy_mean_of_both_faces_J_per_m2": 1.73, "first_layer_above_highest_ceramic_atom_angstrom": 2.0, "first_layer_to_nearest_ceramic_atom": {"Al–O": {"least_angstrom": 1.78, "mean_angstrom": 3.47, "film_atoms": 6, "film_atoms_near_the_least": 1, "near_means_within_angstrom": 0.35}, "Al–Al": {"least_angstrom": 3.31, "mean_angstrom": 4.7, "film_atoms": 6, "film_atoms_near_the_least": 1, "near_means_within_angstrom": 0.35}, "Al–Li": {"least_angstrom": 2.68, "mean_angstrom": 3.07, "film_atoms": 6, "film_atoms_near_the_least": 3, "near_means_within_angstrom": 0.35}}, "in_the_top_angstrom_of_a_cell_of_the_bare_face": "2 Li and 2 O", "area_angstrom2": 41.6, "film_principal_strains": [0.0525, -0.0451], "angle_as_laid_between_film_shortest_in_plane_bond_and_face_shortest_repeat_degrees": 27.6, "k_mesh": [5, 3, 1], "electron_barrier_with_HSE06_edges_eV": 2.52, "ceramic_HSE06_gap_on_its_mesh_eV": 6.59, "barrier_range_over_the_middle_atoms_eV": 0.27, "barrier_definition": "The bulk's HSE06 conduction edge, lined up on the electrostatic potential at the slab's middle atoms, less the slab's r²SCAN+rVV10 Fermi level. The range is the span of those atoms' line-ups. That span is between single sites of a thin, relaxed slab, and isn't the mean's error. In 173 test designs the innermost atoms alone moved the mean by at most about 0.25 eV.", "bulk_HSE06_and_r2SCAN_edges_seconds_on_16_CPUs": 29, "crystals": ["LiAlO₂ is indexed in P41212, with a = 5.143 Å, c = 6.233 Å, as DFT relaxed it. It started from the Crystallography Open Database's entry 4002659, which PET-MAD relaxed first."], "structure_relaxed_by_PET_MAD": {"cell_angstrom": [[0.0, 5.143, 0.0], [-8.081, 0.0, 0.0], [0.0, 0.0, 32.037]], "elements": ["O", "Al", "O", "O", "Al", "Al", "O", "O", "Al", "O", "Li", "O", "Li", "Li", "O", "Li", "O", "Al", "O", "O", "Al", "Al", "O", "O", "Al", "O", "Li", "O", "Li", "Li", "O", "Li", "O", "Al", "O", "O", "Al", "Al", "O", "O", "Al", "O", "Li", "O", "Li", "Li", "O", "Li", "Al", "Al", "Al", "Al", "Al", "Al", "Al", "Al", "Al", "Al", "Al", "Al", "Al", "Al", "Al", "Al", "Al", "Al", "Al", "Al", "Al", "Al", "Al", "Al"], "positions_angstrom": [[-4.962, 1.299, 5.5], [-6.441, 0.74, 6.029], [-7.016, 4.312, 5.919], [-2.26, 0.896, 6.5], [-2.227, 4.379, 6.811], [-3.824, 1.706, 6.714], [-3.62, 3.436, 6.876], [-7.287, 1.692, 7.191], [-7.358, 3.442, 7.348], [-0.974, 3.696, 7.739], [-1.046, 1.598, 7.747], [-4.386, 1.087, 8.312], [-4.598, 4.178, 8.351], [-6.155, 1.641, 8.861], [-6.369, 3.68, 8.8], [-1.721, 3.531, 9.482], [-1.756, 1.491, 9.534], [-3.392, 0.911, 9.764], [-3.394, 4.293, 9.971], [-7.113, 0.866, 10.343], [-6.919, 4.253, 10.374], [-0.527, 1.671, 10.778], [-0.321, 3.424, 10.824], [-4.084, 1.718, 11.161], [-4.077, 3.472, 11.372], [-5.701, 4.074, 11.644], [-5.737, 0.969, 11.78], [-1.075, 1.09, 12.36], [-1.235, 4.174, 12.37], [-2.884, 1.599, 12.77], [-3.051, 3.645, 12.796], [-6.496, 3.542, 13.305], [-6.519, 1.536, 13.428], [-0.044, 0.931, 13.784], [-0.016, 4.319, 14.046], [-3.793, 0.859, 14.301], [-3.594, 4.234, 14.361], [-5.308, 1.662, 14.705], [-5.083, 3.418, 14.812], [-0.709, 1.739, 15.232], [-0.743, 3.51, 15.45], [-2.366, 4.104, 15.594], [-2.372, 0.895, 15.699], [-5.902, 1.045, 16.203], [-6.067, 4.36, 16.124], [-5.094, 1.951, 17.464], [-7.838, 3.995, 16.85], [-7.676, 0.973, 16.683], [-5.278, 8.961, 19.653], [-3.841, 6.345, 19.746], [-7.916, 8.958, 18.619], [-6.594, 6.372, 19.691], [-10.551, 8.936, 19.597], [-9.247, 6.392, 19.55], [-5.226, 5.432, 21.963], [-3.858, 8.028, 21.949], [-7.92, 5.42, 21.903], [-6.568, 8.032, 21.946], [-10.581, 5.419, 21.939], [-9.236, 8.011, 21.9], [-5.21, 7.086, 24.234], [-3.863, 4.515, 24.234], [-7.903, 7.086, 24.234], [-6.556, 4.515, 24.234], [-10.597, 7.086, 24.234], [-9.25, 4.515, 24.234], [-5.21, 8.8, 26.537], [-3.863, 6.229, 26.537], [-7.903, 8.8, 26.537], [-6.556, 6.229, 26.537], [-10.597, 8.8, 26.537], [-9.25, 6.229, 26.537]]}, "structure_relaxed_by_DFT": {"cell_angstrom": [[0.0, 5.143, 0.0], [-8.081, 0.0, 0.0], [0.0, 0.0, 32.037]], "elements": ["O", "Al", "O", "O", "Al", "Al", "O", "O", "Al", "O", "Li", "O", "Li", "Li", "O", "Li", "O", "Al", "O", "O", "Al", "Al", "O", "O", "Al", "O", "Li", "O", "Li", "Li", "O", "Li", "O", "Al", "O", "O", "Al", "Al", "O", "O", "Al", "O", "Li", "O", "Li", "Li", "O", "Li", "Al", "Al", "Al", "Al", "Al", "Al", "Al", "Al", "Al", "Al", "Al", "Al", "Al", "Al", "Al", "Al", "Al", "Al", "Al", "Al", "Al", "Al", "Al", "Al"], "positions_angstrom": [[-4.962, 1.299, 5.5], [-6.441, 0.74, 6.029], [-7.016, 4.312, 5.919], [-2.26, 0.896, 6.5], [-2.227, 4.379, 6.811], [-3.824, 1.706, 6.714], [-3.62, 3.436, 6.876], [-7.287, 1.692, 7.191], [-7.358, 3.442, 7.348], [-0.974, 3.696, 7.739], [-1.046, 1.598, 7.747], [-4.386, 1.087, 8.312], [-4.598, 4.178, 8.351], [-6.155, 1.641, 8.861], [-6.369, 3.68, 8.8], [-1.721, 3.531, 9.482], [-1.756, 1.491, 9.534], [-3.392, 0.911, 9.764], [-3.394, 4.293, 9.971], [-7.113, 0.866, 10.343], [-6.919, 4.253, 10.374], [-0.527, 1.671, 10.778], [-0.321, 3.424, 10.824], [-4.084, 1.718, 11.161], [-4.077, 3.472, 11.372], [-5.7, 4.078, 11.636], [-5.733, 0.968, 11.791], [-1.076, 1.085, 12.353], [-1.235, 4.179, 12.385], [-2.88, 1.611, 12.783], [-3.051, 3.647, 12.794], [-6.489, 3.551, 13.314], [-6.52, 1.55, 13.419], [-0.041, 0.938, 13.782], [-0.012, 4.325, 14.041], [-3.798, 0.869, 14.292], [-3.596, 4.242, 14.361], [-5.314, 1.67, 14.706], [-5.086, 3.429, 14.809], [-0.71, 1.748, 15.22], [-0.739, 3.519, 15.449], [-2.361, 4.117, 15.584], [-2.375, 0.912, 15.687], [-5.909, 1.055, 16.2], [-6.053, 4.363, 16.162], [-5.057, 1.959, 17.445], [-7.846, 3.997, 16.859], [-7.689, 0.983, 16.678], [-5.294, 8.952, 19.624], [-3.843, 6.296, 19.696], [-7.931, 8.957, 18.627], [-6.585, 6.372, 19.671], [-10.578, 8.902, 19.565], [-9.246, 6.35, 19.507], [-5.219, 5.409, 21.931], [-3.863, 7.985, 21.905], [-7.914, 5.38, 21.86], [-6.582, 8.004, 21.914], [-10.58, 5.399, 21.897], [-9.236, 7.985, 21.859], [-5.212, 7.094, 24.189], [-3.866, 4.523, 24.189], [-7.906, 7.094, 24.189], [-6.559, 4.523, 24.189], [-10.6, 7.094, 24.189], [-9.253, 4.523, 24.189], [-5.212, 8.808, 26.493], [-3.866, 6.237, 26.493], [-7.906, 8.808, 26.493], [-6.559, 6.237, 26.493], [-10.599, 8.808, 26.493], [-9.253, 6.237, 26.493]]}, "run_times": ["search of a film's placings with PET-MAD (72 atoms): 62 s on 16 vCPUs (AMD EPYC).", "r²SCAN+rVV10 relaxation of a slab, 5 runs (24 to 72 atoms): 22 to 330 s each on 16 vCPUs (AMD EPYC).", "r²SCAN+rVV10 levels of a slab (72 atoms): 23 s on 16 vCPUs (AMD EPYC)."]}